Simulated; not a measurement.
{"formula": "MnAl", "space_group": "P4/mmm", "property": "surface energy and work function", "of": {"face": "(1 0 0)", "termination": "half a plane of Mn, with Al at 1.39 Å beneath it as cut"}, "method": {"name": "r²SCAN on a slab", "program": "dft", "known_error": "In our r²SCAN tests on four faces of Fe and Ni, work functions were 0.25 to 1.0 eV too low, and Fe's mean surface energy matched measurement; other magnets' are untested."}, "notes": ["The slab was started in the crystal's magnetic order, and no other was tried at the face.", "The surface stress is rough: in our test on one face of a metal, it went from 0.8 to 1.9 N/m with the mesh and the thickness.", "The moments are sizes, for each element's outermost atoms, however deep those lie. Each is within a sphere whose radius is about 0.4 of its atom's shortest bond, so a change in that bond at the face changes the value by that alone.", "The cut leaves half of one plane on each side, and a face that ends in a whole plane can have very different values.", "The cut breaks 40.1 Mn–Al (2.66 Å), 10.0 Al–Al (2.78 Å) and 10.0 Mn–Mn (2.78 Å) bonds per nm², for the two new faces together.", "The slab is bare and stoichiometric. A learned potential (PET-OMat) chose its cut and starting positions, from which r²SCAN relaxed it. A reconstruction may have been missed, and no other thickness was tried.", "The remaining notes are on the crystal's structure and ground state.", "r²SCAN can give a metal moments that are too large, or that the real one lacks, and can choose the wrong order.", "r²SCAN's large moments on Mn made several metals' volumes over 5% too large in our tests."], "caution": "The crystal's structure or ground state is in some doubt; see the notes after the results.", "structure": {"cell": {"a": 2.784, "c": 3.583}, "sites": [["Mn", "1a", 0, 0, 0], ["Al", "1d", 0.5, 0.5, 0.5]], "relaxed_in": "r²SCAN", "starting_structure": "a calculated one from the Materials Project", "slab": {"atoms": 16, "thickness_A": 11.1, "surface_cell": {"a": 2.78, "b": 7.17, "gamma": 90.0}}}, "values": {"surface_energy_J_per_m2": 1.91, "work_function_eV": 4.1, "tensile_surface_stress_averaged_over_directions_N_per_m": 1.4, "outer_atoms_move_out_from_slab_middle_A": {"Mn": -0.07}, "moment_within_spheres_of_topmost_atoms_μB": {"Mn": 3.95}, "their_moment_within_spheres_in_the_crystal_μB": {"Mn": 3.16}}, "ground_state": {"method": "r²SCAN", "program": "dft", "energy_above_hull_meV_per_atom": 0, "magnetic_order": "antiferromagnetic"}, "notes_on_the_results": {"notes": ["Another cut of this face gives 1.87 J/m², as the mean of its two sides.", "The remaining notes are on the crystal's structure and ground state.", "The crystal's relaxation began in space group Pm-3m with 2 atoms in the primitive cell, and didn't keep that symmetry.", "Against the structure on which the magnetic orders were first compared, the lowest one's relaxation strains the crystal by up to 16.7%."]}, "run_times": {"this_property": ["The learned potential PET-OMat, first guess at the structure, which DFT may not use (4 atoms): 9 s on 4 vCPUs (Intel Xeon).", "The learned potential PET-OMat, screening and relaxations of candidate slabs, 3 runs (at most 96 atoms): from 19 s (1 face) to 52 s (12 faces) on 16 vCPUs, summing to 95 s.", "r²SCAN relaxation in a fixed cell, 4 runs (spin-polarised, cell with vacuum): from 26 s (8 atoms, 169 k-points, 3 steps) to 3.6 min (16 atoms, 78 k-points, 5 steps) on 16 vCPUs, summing to 8.1 min.", "r²SCAN single point, 3 runs (spin-polarised, cell with vacuum): from 61 s to 87 s (both of those: 16 atoms, 160 k-points) on 16 vCPUs (AMD EPYC), summing to 3.8 min.", "r²SCAN single point, 4 runs (spin-polarised): from 11 s (4 atoms, 4,000 k-points) to 57 s (8 atoms, 400 k-points, cell with vacuum) on 4 vCPUs (AMD EPYC), summing to 2.3 min.", "Together these used 3.7 vCPU-hours.", "These runs were for 4 cuts of its faces together."]}}